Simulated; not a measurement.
{"formula": "Sr2FeN2", "space_group": "C2/m", "property": "altermagnetism and spin splitting", "method": {"name": "r²SCAN", "program": "dft", "known_error": "Its classing of a given order agreed with a second analysis for all 137 antiferromagnets in our tests, so it is as sure as the calculated order and structure."}, "notes": ["The remaining notes are on the crystal's structure and ground state.", "r²SCAN can choose the wrong magnetic order, or give one to a crystal that really has none.", "r²SCAN puts the magnetic metals Cr, Fe and Co too low in energy beside many of their compounds, so this crystal's energy above the hull may be too high."], "caution": "The crystal's structure or ground state is in some doubt; see the notes after the results.", "values": {"is_altermagnet": false, "largest_spin_moment_within_a_sphere_μB": 2.59}, "structure": {"cell": {"a": 11.422, "b": 5.312, "c": 7.218, "beta": 123.26}, "sites": [["Sr", "4i", 0.0478, 0, 0.279], ["Sr", "4i", 0.3189, 0, 0.9066], ["Fe", "4i", 0.3738, 0, 0.3742], ["N", "4i", 0.1924, 0, 0.1182], ["N", "4i", 0.4808, 0, 0.6853]], "relaxed_in": "r²SCAN", "starting_structure": "a calculated one from the Alexandria database"}, "ground_state": {"method": "r²SCAN", "program": "dft", "energy_above_hull_meV_per_atom": 14, "magnetic_order": "antiferromagnetic"}, "notes_on_the_results": {"notes": ["In the calculated order, spins are opposed in all of the Fe–Fe pairs at 2.42 Å. The real crystal's pattern can be another.", "It isn't an altermagnet, since a translation takes one spin's atoms to the other's, which makes the two spins' bands the same at every k-point. None of the orders that were searched is one.", "The remaining notes are on the crystal's structure and ground state.", "Without a U, the gap in r²SCAN of a compound with moments on an open d shell can be several times too narrow."]}}